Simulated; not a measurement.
{"formula": "C14H24N6Rb2", "space_group": "P-1", "property": "one free layer's structure and bands, and the energy to peel it off the crystal", "method": {"name": "r²SCAN+rVV10, with HSE06 for the gap that is marked so", "program": "dft", "known_error": "In our tests its exfoliation energies lay within the wide scatter of measurements for three crystals and 35% under the one measurement for a fourth, the gaps of 11 monolayers were on average a fifth narrower than tunnelling spectra give on a substrate (which itself narrows them), and the ionisation energies of three dichalcogenides were within 0.15 eV of the usual values on a substrate, so that with the narrow gaps their affinities came out 0.4 to 0.6 eV too large, while wide-gap BN's ionisation energy was 1.5 eV too small. Those tests were all without HSE06."}, "notes": ["The layers touch through hydrogen atoms and may be held by hydrogen bonds, which hold none of the crystals in our tests.", "The layer's values leave out spin–orbit coupling.", "The shortest contact between the crystal's layers is H–H.", "The layer was relaxed with about 14 Å of vacuum between its images, keeping its symmetry, and wasn't tested for distortions or unstable vibrations. Its cell is converged to about 0.3% by its stress, with any steps made between relaxations in fixed cells.", "The space group and the ground state are the bulk crystal's, as are the sizes of the errors in the later notes, though their warnings about the method hold for the layer too."], "caution": "Some of these results are doubtful; see the notes after them.", "structure": {"free_layer": {"layer_group_in_its_standard_setting": "p-1", "cell": {"a": 6.099, "b": 7.538, "gamma": 104.04}, "columns": ["element", "x", "y", "height_Å"], "atoms": [["Rb", 0.9618, 0.7675, -0.192], ["Rb", 0.0382, 0.2325, 0.192], ["C", 0.3547, 0.4886, -3.416], ["C", 0.9083, 0.0833, -3.192], ["C", 0.5518, 0.4323, -3.012], ["C", 0.6912, 0.948, -2.779], ["C", 0.2423, 0.5596, -2.418], ["C", 0.6105, 0.4382, -1.692], ["C", 0.4774, 0.5023, -0.681], ["C", 0.5226, 0.4977, 0.681], ["C", 0.3895, 0.5618, 1.692], ["C", 0.7577, 0.4404, 2.418], ["C", 0.3088, 0.052, 2.779], ["C", 0.4482, 0.5677, 3.012], ["C", 0.0917, 0.9167, 3.192], ["C", 0.6453, 0.5113, 3.416], ["N", 0.1076, 0.0513, -2.494], ["N", 0.6312, 0.973, -1.379], ["N", 0.2929, 0.5736, -1.121], ["N", 0.7071, 0.4264, 1.121], ["N", 0.3688, 0.027, 1.379], ["N", 0.8924, 0.9487, 2.494], ["H", 0.3012, 0.4862, -4.448], ["H", 0.9244, 0.0792, -4.284], ["H", 0.6567, 0.3872, -3.754], ["H", 0.5577, 0.9609, -3.485], ["H", 0.897, 0.2222, -2.945], ["H", 0.1516, 0.9417, -2.909], ["H", 0.7099, 0.8078, -2.893], ["H", 0.0954, 0.6108, -2.708], ["H", 0.2406, 0.16, -2.674], ["H", 0.7622, 0.3986, -1.383], ["H", 0.5696, 0.0869, -1.317], ["H", 0.501, 0.8656, -1.117], ["H", 0.499, 0.1344, 1.117], ["H", 0.4304, 0.9131, 1.317], ["H", 0.2378, 0.6014, 1.383], ["H", 0.7594, 0.84, 2.674], ["H", 0.9046, 0.3892, 2.708], ["H", 0.2901, 0.1922, 2.893], ["H", 0.8484, 0.0583, 2.909], ["H", 0.1031, 0.7778, 2.945], ["H", 0.4423, 0.0391, 3.485], ["H", 0.3433, 0.6128, 3.754], ["H", 0.0756, 0.9208, 4.284], ["H", 0.6988, 0.5138, 4.448]], "relaxed_in": "r²SCAN+rVV10"}, "bulk_crystal": {"cell": {"a": 6.09, "b": 7.524, "c": 9.383, "alpha": 97.3, "beta": 98.8, "gamma": 104.29}, "sites": [["Rb", "2i", 0.0435, 0.2368, 0.0239], ["C", "2i", 0.1657, 0.5042, 0.7341], ["C", "2i", 0.1897, 0.9862, 0.3473], ["C", "2i", 0.2515, 0.4164, 0.6242], ["C", "2i", 0.3951, 0.1124, 0.3034], ["C", "2i", 0.4406, 0.5975, 0.1852], ["C", "2i", 0.4556, 0.4863, 0.9253], ["C", "2i", 0.4624, 0.3705, 0.6694], ["N", "2i", 0.0323, -0.002, 0.7298], ["N", "2i", 0.2546, 0.544, 0.8768], ["N", "2i", 0.4112, 0.0558, 0.1503], ["H", "2i", 0.0077, 0.5463, 0.7024], ["H", "2i", 0.0639, 0.8803, 0.6813], ["H", "2i", 0.1603, 0.105, 0.7129], ["H", "2i", 0.1693, 0.3962, 0.5105], ["H", "2i", 0.2082, 0.018, 0.4668], ["H", "2i", 0.1926, 0.8409, 0.3212], ["H", "2i", 0.2786, 0.6296, 0.1509], ["H", "2i", 0.3813, 0.2559, 0.3169], ["H", "2i", 0.4709, 0.9404, 0.1432], ["H", "2i", 0.4485, 0.8848, 0.6191], ["H", "2i", 0.4516, 0.6858, 0.4115], ["H", "2i", 0.4661, 0.8418, 0.8771]], "relaxed_in": "r²SCAN+rVV10", "starting_structure": "a measured one from the Crystallography Open Database"}}, "values": {"exfoliation_energy_meV_per_Å2": 14.0, "exfoliation_energy_meV_per_atom": 13, "layer_band_gap_eV": 0.85, "layer_gap_is_direct": true, "layer_valence_top_at": "Γ", "layer_conduction_bottom_at": "Γ", "layer_band_gap_hse06_eV": 1.44, "layer_ionisation_energy_eV": 2.14, "layer_electron_affinity_eV": 1.29, "layer_magnetic_order": "none", "layer_thickness_between_outermost_nuclei_Å": 8.9, "layer_strain_when_freed_percent": {"least": 0.0, "greatest": 0.5}, "layer_spacing_in_the_crystal_Å": 9.13, "shortest_contact_between_layers_Å": 2.27}, "ground_state": {"method": "r²SCAN+rVV10", "program": "dft", "energy_above_hull_meV_per_atom": 134, "magnetic_order": "none"}, "notes_on_the_results": {"notes": ["Where the edges lie is less sure than the gap, since other valleys may come close.", "In HSE06, by the DFT code, at the same positions and without spin–orbit coupling, the layer's gap is 1.44 eV, direct or nearly so. The crystal's gap in HSE06 is 1.36 eV.", "The lowest empty level lies so near the vacuum's that it may be a diffuse state, which spreads out from the layer's faces. Its depth, and so the gap and the affinity, can depend much on the functional.", "The remaining notes are on the crystal's structure and ground state.", "At its size, the gap in r²SCAN+rVV10 is typically 20 to 40% too narrow, by our tests, and can be under half the real one."]}, "run_times": {"this_property": ["r²SCAN+rVV10 single point, 9 runs (46 atoms): from 11 s (80 k-points) to 16 s (20 k-points, cell with vacuum) on 16 vCPUs (AMD EPYC), summing to 1.9 min.", "r²SCAN+rVV10 relaxation in a fixed cell, 6 runs (46 atoms): from 23 s (20 k-points, cell with vacuum, 10 steps) to 37 s (80 k-points, 13 steps) on 16 vCPUs (AMD EPYC), summing to 3.1 min.", "r²SCAN+rVV10 single point with band energies, 2 runs (46 atoms, 20 k-points, cell with vacuum): 16 s (bands at 16 k-points) and 42 s (bands at 95 k-points) on 16 vCPUs (AMD EPYC).", "HSE06 single point (46 atoms, 9 k-points, cell with vacuum): 17 s on 32 vCPUs (AMD EPYC).", "HSE06 single point with band energies (46 atoms, 48 k-points, bands at 1 k-point): 33 s on 32 vCPUs (AMD EPYC).", "Together these used 2.1 vCPU-hours."]}}